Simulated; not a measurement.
{"formula": "U5Re5Si9", "space_group": "P6_3/m", "property": "a calculation that gave no result", "of": {"calculation": "relaxation and ground state"}, "method": {"name": "r²SCAN", "program": "dft"}, "structure": {"left_out_as_possibly_compressed": true, "relaxed_in": null, "starting_structure": "a calculated one from the Materials Project"}, "notes_on_the_results": {"notes": ["It was stopped before it finished."]}, "run_times": {"relaxation_and_ground_state": ["The learned potential PET-OMat, first guess at the structure, which DFT may not use (76 atoms): 15 s on 4 vCPUs (AMD EPYC).", "r²SCAN single point, 79 runs: from 52 s (76 atoms, 63 k-points, spin-polarised, light settings) to 32 min (152 atoms, 36 k-points, spin-polarised, light settings) on 16 vCPUs, summing to 9.4 h.", "r²SCAN relaxation, with its SCF unconverged, 3 runs (76 atoms, 63 k-points, spin-polarised): 29 to 95 min each on 16 vCPUs (Intel Xeon), summing to 3.5 h.", "r²SCAN relaxation, with its SCF unconverged (152 atoms, 36 k-points, spin-polarised): 28 min on 32 vCPUs (AMD EPYC).", "r²SCAN relaxation, out of memory, 3 runs (spin-polarised): from 3 s to 7 s (both of those: 76 atoms, 63 k-points) on 32 vCPUs, summing to 15 s.", "r²SCAN relaxation, 3 runs (76 atoms, spin-polarised): from 46 min (81 k-points, 2 steps) to 6.3 h (63 k-points, 7 steps) on 16 vCPUs (Intel Xeon), summing to 9.1 h.", "r²SCAN relaxation, 2 runs (spin-polarised): 3.1 h (152 atoms, 36 k-points, 8 steps) and 4.8 h (76 atoms, 63 k-points, 6 steps) on 32 vCPUs.", "r²SCAN single point, with its SCF unconverged (76 atoms, 63 k-points, spin-polarised, light settings): 54 min on 16 vCPUs (Intel Xeon).", "r²SCAN single point, 2 runs (76 atoms, 63 k-points, spin-polarised, light settings): 26 to 55 min each on 32 vCPUs (Intel Xeon).", "r²SCAN single point (76 atoms, 63 k-points, spin-polarised, light settings): 30 min on 16 vCPUs (Intel Xeon).", "Together these used 683 vCPU-hours."]}}